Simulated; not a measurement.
{"formula": "ZrTi5N4", "space_group": "C2/m", "property": "electric field gradients and quadrupole couplings", "method": {"name": "r²SCAN", "program": "dft", "known_error": "In our tests on 74 crystals, 83 quadrupole couplings of various elements lay typically 10% from the measured ones, and within 25% four times in five, though small ones can be far off."}, "notes": ["The gradients are for atoms at rest. Vzz is the tensor's principal value of largest size. A coupling is the size of eQVzz/h, for the isotope's tabulated quadrupole moment Q (Stone, IAEA, INDC(NDS)-0833, 2021). A site's number counts its element's sites in the structure's order."], "caution": "Some of these results are doubtful; see the notes after them.", "values": {"sites": {"Zr": {"Vzz_1e21_V_per_m2": -5.28, "asymmetry": 0.41, "isotope": "91Zr", "quadrupole_coupling_size_MHz": 22.5, "highest_NQR_line_MHz": 6.54}, "Ti1": {"Vzz_1e21_V_per_m2": 4.89, "asymmetry": 0.15, "isotope": "49Ti", "quadrupole_coupling_size_MHz": 29.2, "highest_NQR_line_MHz": 6.24}, "Ti2": {"Vzz_1e21_V_per_m2": 2.16, "asymmetry": 0.17, "isotope": "49Ti", "quadrupole_coupling_size_MHz": 12.9, "highest_NQR_line_MHz": 2.76}, "Ti3": {"Vzz_1e21_V_per_m2": -2.81, "asymmetry": 0.01, "isotope": "49Ti", "quadrupole_coupling_size_MHz": 16.8, "highest_NQR_line_MHz": 3.59}, "N1": {"Vzz_1e21_V_per_m2": -1.12, "asymmetry": 0.04, "Vzz_axis": "along a (along its bonds to Ti and Zr)", "isotope": "14N", "quadrupole_coupling_size_MHz": 0.553, "highest_NQR_line_MHz": 0.421}, "N2": {"Vzz_1e21_V_per_m2": 0.75, "asymmetry": 0.36, "Vzz_axis": "towards a neighbouring Ti", "isotope": "14N", "quadrupole_coupling_size_MHz": 0.371, "highest_NQR_line_MHz": 0.311}}}, "structure": {"cell": {"a": 13.036, "b": 3.062, "c": 6.178, "beta": 105.13}, "sites": [["Zr", "2a", 0, 0, 0], ["Ti", "2c", 0, 0, 0.5], ["Ti", "4i", 0.3259, 0, 0.6781], ["Ti", "4i", 0.3348, 0, 0.1492], ["N", "4i", 0.1738, 0, 0.0906], ["N", "4i", 0.4936, 0, 0.73]], "relaxed_in": "r²SCAN", "starting_structure": "a calculated one from the Alexandria database"}, "ground_state": {"method": "r²SCAN", "program": "dft", "energy_above_hull_meV_per_atom": 85, "magnetic_order": "none"}, "notes_on_the_results": {"notes": ["By Löwdin's projections, N1's p orbital along the axis of Vzz holds 1.43 electrons, and the two across it 1.41 each on average; N2's p orbital along the axis of Vzz holds 1.42 electrons, and the two across it 1.43 each on average. These counts move charge from anions to cations, so they compare only between sites with like neighbours, and to about 0.03 electron. In our tests an imbalance of under 0.2 electron followed the gradient poorly.", "At Zr, Ti1, Ti2 and Ti3, a coarser mesh of k-points may change the gradient by up to a quarter, or by 0.04 × 10²¹ V/m² where it is small."]}, "run_times": {"this_property": ["r²SCAN single point with electric field gradients, 2 runs (10 atoms): 29 s (3,159 k-points) and 31 s (1,617 k-points) on 16 vCPUs (AMD EPYC).", "r²SCAN single point (10 atoms, 768 k-points): 14 s on 16 vCPUs (AMD EPYC).", "Together these used 20 vCPU-minutes."]}}